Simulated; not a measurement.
{"formula": "MgHfSe3", "space_group": "Cmc2_1", "property": "one free layer's structure and bands, and the energy to peel it off the crystal", "method": {"name": "r²SCAN+rVV10, with HSE06 for the gap that is marked so", "program": "dft", "known_error": "In our tests its exfoliation energies lay within the wide scatter of measurements for three crystals and 35% under the one measurement for a fourth, the gaps of 11 monolayers were on average a fifth narrower than tunnelling spectra give on a substrate (which itself narrows them), and the ionisation energies of three dichalcogenides were within 0.15 eV of the usual values on a substrate, so that with the narrow gaps their affinities came out 0.4 to 0.6 eV too large, while wide-gap BN's ionisation energy was 1.5 eV too small. Those tests were all without HSE06."}, "notes": ["The layer's other figures leave out spin–orbit coupling.", "The shortest contact between the crystal's layers is Se–Se.", "The layer was relaxed with about 14 Å of vacuum between its images, keeping its symmetry, and wasn't tested for distortions or unstable vibrations. Its cell is converged to about 0.3% by its stress, with any steps made between relaxations in fixed cells.", "The space group and the ground state are the bulk crystal's, as are the sizes of the errors in the later notes, though their warnings about the method hold for the layer too.", "The remaining notes are on the crystal's structure and ground state.", "The gap in r²SCAN+rVV10 is typically 20 to 30% too narrow, by our tests."], "caution": "Some of these results are doubtful; see the notes after them.", "structure": {"free_layer": {"layer_group_in_its_standard_setting": "pm2_1n", "cell": {"a": 3.813, "b": 6.714, "gamma": 90.0}, "columns": ["element", "x", "y", "height_Å"], "atoms": [["Mg", 0.5, 0.5173, -1.831], ["Mg", 0.0, 0.0174, 1.831], ["Hf", 0.0, 0.9818, -1.806], ["Hf", 0.5, 0.4818, 1.806], ["Se", 0.0, 0.6776, -3.213], ["Se", 0.5, 0.1694, -3.033], ["Se", 0.5, 0.8431, -0.007], ["Se", 0.0, 0.3431, 0.007], ["Se", 0.0, 0.6694, 3.033], ["Se", 0.5, 0.1776, 3.213]], "relaxed_in": "r²SCAN+rVV10"}, "bulk_crystal": {"cell": {"a": 3.818, "b": 19.094, "c": 6.702}, "sites": [["Mg", "4a", 0, 0.154, 0], ["Hf", "4a", 0, 0.3443, 0.0348], ["Se", "4a", 0, 0.0911, 0.3485], ["Se", "4a", 0, 0.2498, 0.6746], ["Se", "4a", 0, 0.418, 0.3398]], "relaxed_in": "r²SCAN+rVV10", "starting_structure": "a calculated one from the Alexandria database"}}, "values": {"exfoliation_energy_meV_per_Å2": 15.7, "exfoliation_energy_meV_per_atom": 40, "exfoliation_energy_from_a_better_stacking_meV_per_Å2": 16.5, "layer_band_gap_eV": 1.73, "layer_gap_is_direct": true, "layer_valence_top_at": "Γ", "layer_conduction_bottom_at": "Γ", "layer_band_gap_hse06_eV": 2.15, "layer_band_gap_with_spin_orbit_eV": 1.63, "layer_ionisation_energy_eV": 6.63, "layer_electron_affinity_eV": 4.9, "layer_magnetic_order": "none", "layer_thickness_between_outermost_nuclei_Å": 6.43, "layer_strain_when_freed_percent": {"least": -0.1, "greatest": 0.2}, "layer_spacing_in_the_crystal_Å": 9.55, "shortest_contact_between_layers_Å": 3.82}, "ground_state": {"method": "r²SCAN+rVV10", "program": "dft", "energy_above_hull_meV_per_atom": 101, "magnetic_order": "none"}, "notes_on_the_results": {"notes": ["By an estimate from runs of rigid layers, the crystal would gain 0.8 meV/Å² by sliding its layers to another stacking.", "Where the edges lie is less sure than the gap, since other valleys may come close.", "In HSE06, by the DFT code, at the same positions and without spin–orbit coupling, the layer's gap is 2.15 eV, direct or nearly so. The crystal's gap in HSE06 is 2.05 eV.", "In the DFT code's r²SCAN+rVV10, the layer's gap is 1.63 eV with spin–orbit coupling and 1.73 eV without."]}, "run_times": {"this_property": ["r²SCAN+rVV10 single point, 25 runs (10 atoms): from 15 s (15 k-points, cell with vacuum) to 28 s (72 k-points) on 4 vCPUs (AMD EPYC), summing to 9.6 min.", "r²SCAN+rVV10 relaxation in a fixed cell, 4 runs (10 atoms, 24 k-points, cell with vacuum): from 24 s (5 steps) to 29 s (6 steps) on 4 vCPUs (AMD EPYC), summing to 1.8 min.", "r²SCAN+rVV10 single point with band energies, 2 runs (10 atoms, bands at 43 k-points): 14 s (24 k-points, cell with vacuum) and 19 s (18 k-points) on 16 vCPUs (AMD EPYC).", "r²SCAN+rVV10 single point with band energies, 2 runs (10 atoms, bands at 13 k-points): 24 s (18 k-points) and 27 s (24 k-points, cell with vacuum) on 4 vCPUs (AMD EPYC).", "HSE06 single point with band energies, 2 runs (10 atoms): 29 s (36 k-points, bands at 5 k-points) and 37 s (18 k-points, bands at 3 k-points) on 16 vCPUs (AMD EPYC).", "r²SCAN+rVV10+SOC single point with band energies (10 atoms, 15 k-points, bands at 13 k-points, cell with vacuum): 25 s on 16 vCPUs (AMD EPYC).", "Together these used 82 vCPU-minutes."]}}